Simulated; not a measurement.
{"formula": "HfTa5B4", "space_group": "P4/m", "property": "optical response and colour of a metal", "method": {"name": "r²SCAN", "program": "dft", "known_error": "In our tests on 21 metals, its reflectance near 633 nm missed the measured one by 4 percentage points in the median, but by 19 to 28 in copper, TiN and AuAl₂, and in an earlier test by 38 in VN."}, "notes": ["The spectrum is that of independent particles, without local fields or spin–orbit coupling. The free electrons' damping isn't calculated, but taken as 0.1 eV. The transitions between bands are smeared by 0.1 eV, and their lifetimes, which would smooth peaks and dips, are left out.", "A reflectance is a flat surface's at normal incidence, and the colour is that of its mirror reflection in daylight. They and ε are means over polarisations. The film is free-standing and has that mean ε, and the sunlight is AM1.5G. The sphere is far smaller than the wavelength, and a value for a range is a mean over photon energy. The dip is the lowest clear local minimum from 390 to 750 nm, and its place is only rough.", "The lowest plasmon is taken as the first energy at which ε₁ rises through zero with an ε₂ under 2, or under 5 if that zero is sharp. The strongest peak of energy loss can lie far higher. Over 8 eV ε₁ often grazes zero, so the plasmon can be many eV wide, and another zero could have counted. Its energy hasn't been tested against measurement."], "structure": {"cell": {"a": 6.234, "c": 3.298}, "sites": [["Hf", "1a", 0, 0, 0], ["Ta", "1c", 0.5, 0.5, 0], ["Ta", "4k", 0.179, 0.3272, 0.5], ["B", "4j", 0.107, 0.6057, 0]], "relaxed_in": "r²SCAN", "starting_structure": "a calculated one from the Alexandria database"}, "values": {"unscreened_plasma_energy_of_free_electrons_eV": 4.92, "least_unscreened_plasma_energy_over_polarisations_eV": 4.46, "polarisation_of_plasmon_and_onset": "along c", "lowest_plasmon_eV": 22.68, "interband_onset_eV": null, "reflectance_percent": {"450 nm": 50, "550 nm": 52, "633 nm": 49, "650 nm": 48}, "permittivity_at_633_nm": {"ε1": 9.3, "ε2": 20}, "dip_in_reflectance": {"wavelength_nm": 730, "reflectance_percent": 46}, "interband_ε2": {"0.5 eV": 46, "0.75 eV": 36, "1 eV": 28, "1.25 eV": 20, "1.5 eV": 17, "2 eV": 21, "3 eV": 16, "5 eV": 12}, "colour_CIELAB": {"L*": 77, "a*": -2, "b*": 2, "C*": 3}, "sunlight_absorbed_by_an_opaque_piece_percent": 45, "daylight_through_a_10_nm_film_percent": 20, "width_of_hyperbolic_range_eV": 0.0, "absorption_of_a_small_sphere_in_water_um2_per_um3": {"400 to 700 nm": 12, "700 to 1350 nm": 6.4}, "mean_interband_ε2_from_800_to_2500_nm": 28}, "ground_state": {"method": "r²SCAN", "program": "dft", "energy_above_hull_meV_per_atom": 67, "magnetic_order": "none"}, "notes_on_the_results": {"notes": ["The free electrons' plasma energy is 4.92 eV (4.5 across c and 5.7 along c). The plasmon is given for light polarised along c, where the crystal conducts best. That polarisation's ε₁ first rises through zero at 1.56 eV, but with an ε₂ of 12 that is too damped to count as a plasmon. The lowest zero that is sharp, or has little loss, is the plasmon at 22.68 eV.", "Up to 8 eV, the mean ε₂ of the transitions between bands has a local peak of 22 at 2.2 eV. For light polarised along c, the ε₂ of the transitions between bands is already over 1 at 0.3 eV, the lowest energy that is looked at, so no onset is given. A clear window, in which it stays under 1 just above the plasmon, is looked for only where the plasmon lies under 5 eV.", "At 633 nm, depending on the polarisation, it reflects 51% across c and 44% along c, a contrast of 7 points.", "Between 0.5 and 5 eV, a small sphere of it in water absorbs with its most prominent peak at 1.52 eV, where its cross-section for each volume is 8.9 μm² per μm³ and ε is −1.5 + 12i for the polarisation that absorbs most. By 5 eV that cross-section has risen further, to 40. The sphere's plasmon needs ε₁ near −3.5 and a small ε₂.", "From 5.24 eV to 5.83 eV, ε₁ is negative for one polarisation and positive for another, and that is the widest of several such stretches. But to count as hyperbolic it has to be larger in size than ε₂ in both, and no such range is 0.05 eV wide. Within that stretch it comes nearest at 5.64 eV, where ε is 0.66 + 10i across c and −0.70 + 10i along c."]}, "run_times": {"this_property": ["r²SCAN single point with independent-particle optics (10 atoms, 450 k-points, 225-point k-mesh for the optics, 124 bands, k·p interpolation between the k-points): 2.4 min on 4 vCPUs (Intel Xeon)."]}}